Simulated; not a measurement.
{"formula": "MgInCrO4", "space_group": "P4_122", "property": "piezoelectric response", "method": {"name": "r²SCAN+U (U = 1 eV on Cr), from the Berry phases and stresses of strained cells, the Born charges and the vibrations at Γ, at 0 K, with those charges from Berry phases, and with the electronic permittivity in HSE06, in its magnetic order", "program": "dft", "known_error": "In our tests of r²SCAN on three crystals like wurtzite, d₃₃ was 2 to 20% from the measured one, and a soft crystal's coefficients, or those whose electrons' and atoms' parts largely cancel, can be much further off; none of those tests was on a magnet."}, "notes": ["Perturbation theory here doesn't take r²SCAN with spin, so the electronic permittivity, on which k² and g rest in part, is HSE06's. In our tests HSE06's electronic permittivity was 5% below the measured one in MnO, and 7 to 25% below PBEsol+U's in four oxides.", "The coefficients are the independent ones of one domain, in Voigt's notation, with x along a and y in the plane of a and b. e is for a held strain, and d for a free crystal. Both change sign in the inverted crystal.", "The remaining notes are on the crystal's structure and ground state.", "In our tests on oxides, the gap in r²SCAN with a U missed measured ones by 0.5 eV on average, and was about as often too wide as too narrow.", "r²SCAN+U can choose the wrong magnetic order, or give one to a crystal that really has none."], "caution": "Some of these results are doubtful; see the notes after them.", "values": {"largest_longitudinal_e_C_per_m2": 0.0, "largest_longitudinal_d_pC_per_N": 0.0, "largest_shear_d_pC_per_N": 0.3, "size_of_hydrostatic_d_pC_per_N": 0.0, "largest_longitudinal_g_mV_m_per_N": 0.0, "largest_thickness_coupling_k2_percent": 0.0, "largest_shear_thickness_coupling_k2_percent": 0.0, "largest_clamped_film_e31f_C_per_m2": 0.03, "largest_harvesting_figure_GPa": 0.01, "e_C_per_m2": {"e14": -0.03}, "d_pC_per_N": {"d14": -0.3}, "elastic_constants_GPa": {"C11": 283, "C12": 95.7, "C13": 154, "C33": 222, "C44": 95.7, "C66": 37.9}}, "structure": {"cell": {"a": 6.083, "c": 8.568}, "sites": [["Mg", "4a", 0, 0.2488, 0], ["In", "4c", 0.2505, 0.2505, 0.375], ["Cr", "4b", 0.5, 0.2495, 0], ["O", "8d", 0.0292, 0.259, 0.7579], ["O", "8d", 0.2583, 0.4753, 0.983]], "relaxed_in": "r²SCAN+U (U = 1 eV on Cr)", "starting_structure": "a calculated one from the Open Quantum Materials Database"}, "ground_state": {"method": "r²SCAN+U", "program": "dft", "energy_above_hull_meV_per_atom": 24, "magnetic_order": "antiferromagnetic"}, "notes_on_the_results": {"notes": ["Its symmetry allows a shear response alone, and no longitudinal one. Of e₁₄, 0.00 comes from the electrons with the atoms held, and −0.03 from the atoms' shifts.", "A plate's most nearly longitudinal thickness vibration has a coupling k² of under 0.1%, however the plate is cut. A shear thickness vibration's k² is under 0.1% in any cut.", "In a film that its substrate holds in the plane, the transverse coefficient e₃₁,f, which is the charge on its faces for a stretch in the plane, is up to 0.03 C/m² in size, with the film's normal along (x, y, z) = (0.35, 0.93, 0.14). The harvesting figure e₃₁,f²/ε is under 0.1 GPa.", "The largest shear coefficient of any cut is 0.3 pC/N in size, with the field along any direction normal to c, and the shear in the plane normal to the field. The crystal isn't polar, so an equal pressure on all sides gives no polarisation.", "No total e here reaches 0.1 C/m², and two programs' values can differ by 0.02 C/m², so e and the figures that follow from it are rough.", "For comparison, the crystal was relaxed again and calculated wholly in PBEsol, with a U of 2.8 eV on Cr. Its volume there is 0.2% smaller. Its gap on the k-mesh is then 1.75 eV. That gives a largest longitudinal e of 0.00 C/m² and d of 0.0 pC/N. That relaxation, and any run in PBEsol with phonons or Berry phases, count in this record's times, but not in its values."]}, "run_times": {"this_property": ["r²SCAN+U finite-difference Γ-point phonons with their ground state (56 atoms, 36 k-points, spin-polarised): 20 min on 16 vCPUs (Intel Xeon).", "r²SCAN+U single point with Berry-phase polarisation, 27 runs (56 atoms, spin-polarised): from 21 s (3×3×3 k-mesh) to 3.9 min (4×4×4 k-mesh) on 16 vCPUs, summing to 55 min.", "HSE06 single point (56 atoms, 8 k-points, spin-polarised): 1.9 min on 16 vCPUs (Intel Xeon).", "HSE06 DFPT permittivity and Born charges with their ground state (56 atoms, 8 k-points, further k-points of its own for the field's response, spin-polarised): 13 min on 32 vCPUs (AMD EPYC).", "PBEsol+U single point, 2 runs (56 atoms, spin-polarised): 15 s (3×3×3 k-mesh) and 27 s (54 k-points) on 16 vCPUs (AMD EPYC).", "PBEsol+U relaxation (56 atoms, 3×3×3 k-mesh, spin-polarised, 5 steps): 20 s on 16 vCPUs (AMD EPYC).", "PBEsol+U single point with band energies, 2 runs (56 atoms, 54 k-points, spin-polarised): 67 s (bands at 24 k-points) and 85 s (bands at 53 k-points) on 16 vCPUs (AMD EPYC).", "PBEsol+U DFPT Γ-point phonons, permittivity and Born charges with their ground state (56 atoms, 36 k-points, further k-points of its own for the field's response, spin-polarised): 12 min on 16 vCPUs (AMD EPYC).", "PBEsol+U single point with Berry-phase polarisation, 5 runs (56 atoms, 4×4×4 k-mesh, spin-polarised): 30 to 49 s each on 16 vCPUs (AMD EPYC), summing to 3.2 min.", "Together these used 32 vCPU-hours."]}}